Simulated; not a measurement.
{"material": "amorphous Si₉₀H₁₀ at 2.199 g/cm³", "family": "covalent amorphous films", "design": {"base": "Si", "second": "H", "second_percent": 10, "third": null, "third_percent": 0, "fourth": null, "fourth_percent": 0, "packing": 96}, "nominal_atomic_percent": {"H": 10.0, "Si": 90.0}, "method": "Learned potentials (NEPs) cooled 6 melts of about 107 atoms (starting temperature 2100 to 2300 K) at 4.8 to 320 K/ps, at the design's density. Of several coolings of each, the amorphous one of lowest energy was annealed by the learned potential PET-MAD. The amorphous ones were 6 from NEP89. r²SCAN+rVV10 then relaxed each glass's atoms at 0 K. Springs hindered gas molecules from forming while it was hot, and where there is Si they also hinder any O from bonding to C or H. The density is an input. So fast a quench leaves far more dangling bonds than a real film has, and the composition may really crystallise or unmix. VASP then calculated the cells in r²SCAN+rVV10 at one k-point, without spin. A cell counts as relaxed if no force is over 0.15 eV/Å. A learned potential proposes how the ions follow a strain or a field, and directions in which it slides are pinned. That can leave one cell's modulus a fifth too high. The moduli are Voigt's averages, an upper bound. Neighbours are counted within 0.4 Å of the sum of their covalent radii but not across four-membered rings, and their means are over the atoms other than hydrogen. The mean bond length averages each kind of bond's median, and leaves out bonds to hydrogen. The formation energy is from the elements' crystals and molecules, whose runs had their own cutoff and k-meshes, with no correction. The electrons' responses are plain r²SCAN's. The spectrum is of independent electrons on a finer mesh, with the empty bands raised by HSE06's shift. The index is at 633 nm, from ε∞ in a finite field, with that spectrum's dispersion. A defect's absorption can pull a cell's index below √ε∞.", "check_against_measurements": {"summary": "Against measurements on deposited films, at their measured densities, this method's mean error, and its root-mean-square error in a change, were: Young's modulus 15% high and 31% (9 cases, and 4 with no value); index 31% high and 76% (10 cases, and 7 with no value); dielectric constant κ 4% low and 23% (13 cases, and 1 with no value). Over amorphous materials of all sorts, they were 1% high and 2% for 50 bond lengths, and 1% high and 13% for 53 coordination numbers. The index did no better than predicting no change. No formation energy or thermal conductivity was compared.", "properties": {"Young's modulus": {"bar": "missed, with an error in a change of 31%, against a bar of 22% and 143% for predicting no change", "least_change_taken_as_resolved": "37%"}, "dielectric constant κ": {"bar": "missed, with an error in a change of 23%, against a bar of 15% and 40% for predicting no change", "least_change_taken_as_resolved": "27%"}, "mean bond length": {"bar": "missed, with an error in a change of 2.7% among films, against a bar of 2% and 22% for predicting no change", "least_change_taken_as_resolved": "4%"}, "mean coordination number": {"bar": "missed, with an error in a change of 13% (15% among films), against a bar of 10% and 69% for predicting no change", "least_change_taken_as_resolved": "17%"}}, "failed": {"refractive index": "an error in a change of 76%, against a bar of 3.5% and 18% for predicting no change"}}, "density_g_per_cm3": {"mean": 2.199, "standard_error": 0.0, "cells": 6}, "youngs_modulus_gpa": {"mean": 99.999, "standard_error": 1.903, "cells": 6}, "refractive_index": {"mean": 4.131, "standard_error": 0.049, "cells": 3}, "static_dielectric_constant": {"mean": 14.699, "standard_error": 0.707, "cells": 3}, "mean_coordination": {"mean": 3.991, "standard_error": 0.01, "cells": 6}, "mean_bond_length_angstrom": {"mean": 2.357, "standard_error": 0.002, "cells": 6}, "formation_energy_ev_per_atom": {"mean": 0.258, "standard_error": 0.006, "cells": 6}, "pressure_gpa": {"mean": 0.154, "standard_error": 0.25, "cells": 6}, "reuss_lower_bound_on_youngs_modulus_gpa": 98.299, "neighbours": {"H": {"Si": {"number": 1.016, "median_distance_angstrom": 1.498}}, "Si": {"H": {"number": 0.112, "median_distance_angstrom": 1.498}, "Si": {"number": 3.879, "median_distance_angstrom": 2.357}}}, "notes_on_the_results": {"remarks": ["Cell 4 gave no response to a field. Its gap in r²SCAN is under 0.25 eV, which is too narrow for a finite field.", "HSE06's highest filled and lowest empty levels at Γ, which may be a defect's, lie 0.83, 0.76, 0.71, 0.12 eV apart in the cells. It puts the six levels on each side of the gap 0.35 eV further apart, on average, than r²SCAN does.", "The cells' own indices are 4.179, 4.185, 4.032.", "These cells' mean spectrum absorbs at the index's wavelength (α is about 100,000 cm⁻¹), so that figure is the real part."]}, "run_times": ["melt and quenches on learned NEPs in LAMMPS, and an anneal on PET-MAD-S 1.6, 6 runs (105 to 111 atoms): 3,430 to 6,322 s each on 4 vCPUs (AMD EPYC).", "r²SCAN+rVV10 relaxation in VASP, 6 runs (105 to 111 atoms): 149 to 745 s each on 16 vCPUs (AMD EPYC, Intel Xeon).", "r²SCAN response to a field in VASP, 3 runs (105 to 111 atoms): 895 to 1,161 s each on 16 vCPUs (AMD EPYC, Intel Xeon).", "r²SCAN+rVV10 force constants in VASP, 3 runs (105 to 111 atoms): 380 to 665 s each on 16 vCPUs (AMD EPYC).", "r²SCAN+rVV10 elastic constants in VASP, 6 runs (105 to 111 atoms): 423 to 688 s each on 16 vCPUs (AMD EPYC, Intel Xeon).", "HSE06 levels in VASP, 4 runs (105 to 111 atoms): 68 to 520 s each on 16 vCPUs (AMD EPYC, Intel Xeon).", "r²SCAN optical spectrum in VASP, 4 runs (105 to 111 atoms): 216 to 339 s each on 16 vCPUs (AMD EPYC, Intel Xeon).", "r²SCAN response to a field in VASP, with no result: 63 s on 16 vCPUs (AMD EPYC)."]}